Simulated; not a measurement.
{"material": "amorphous SiO₂/largely crystalline HfO₂ with an oxide layer of 75% Gd and 25% Li", "family": "dipole layers between amorphous silica and largely crystalline hafnia", "design": {"dopant": "Gd", "codopant": "Li", "share": 25}, "added_cations_1e14_per_cm2": {"Gd": 5.44, "Li": 1.81}, "method": "Learned potentials made this structure. NEP89 quenched the two films, and PET-MAD relaxed them, and then, with every mass set to 25 u, melted the middle of the stack at 5000 K, held it at 3200 K for 4.5 ps, cooled it to 1400 K in 9 ps and then to 100 K, and relaxed it. r²SCAN in VASP at 420 eV (PAW, Γ point, dipole correction) then relaxed it for up to 12 steps, towards 0.12 eV/Å. Atoms tagged 0 stayed where the potentials put them, and those tagged 2 moved as one body. A threshold shift is the vacuum step of a blank, which is the same stack with a layer of HfO₂, less this stack's. The learned potential is poor for open 4f shells, so it melted Y in place of Gd, and only the DFT relaxation tells the two apart. There Gd is trivalent, with its 4f electrons held in the core, so their levels are left out of the gap. Our DFT code has no PAW file of Eu, Gd or Yb with 4f in the core, so VASP calculated these cells. The undoped ones are our DFT code's.", "check_against_measurements": "This method missed its check: for six elements, differences between mean shifts were 0.32 V off, where 0.25 was allowed and predicting no change gives 0.44. That supports a large change's direction, and not its size. The other quantities are unchecked. Measured with Gd alone, in other stacks: about −0.35 V from a cap of unknown dose, though +0.11 V without the gate's silicon overlayer (Caraveo-Frescas et al., Applied Physics Letters, 2012). No measured shift was compared for Li.", "limits": "There is no silicon channel, gate metal or fixed charge, and the layer was put at the interface by hand. The potentials have no explicit long-range electrostatics. PET-MAD's energies favour large dipoles more than r²SCAN's do, so it probably exaggerates differences between layers. The slab's free faces can set its gap. The melt's height is fixed by an assumed volume for each oxide, which the added thickness mostly repeats.", "note": "This is one small glass. Its step scatters from glass to glass by 0.6 to 1.2 V, depending on the layer, so only the mean of many is a prediction. A state's shares are of its weight inside VASP's PAW spheres, and another division would give other shares.", "zero_of_the_shifts": "The blank only adds HfO₂ to HfO₂, which should shift nothing, yet its vacuum step lies 0.26 ± 0.05 V from that of the stack with no layer, for an unknown cause. So the zero of these shifts is unsure by about that much, and those from the blank were mostly more negative than the measured ones.", "threshold_shift_of_all_cells_V": {"mean": -0.629, "standard_error": 0.085, "cells": 126, "mean_from_the_stack_with_no_layer": -0.366}, "r2SCAN": {"vacuum_step_hafnia_less_silica_eV": 0.114, "slab_gap_eV": 3.798, "highest_filled_state_shares": {"O": 0.94, "Si": 0.0, "Hf": 0.06, "Li": 0.0, "Gd": 0.0}, "lowest_empty_state_shares": {"O": 0.19, "Si": 0.02, "Hf": 0.69, "Li": 0.0, "Gd": 0.11}, "threshold_shift_V": -1.41, "largest_force_left_eV_per_angstrom": 0.087, "dopants": {"Gd": {"effective_coordination_number": 5.08, "oxygen_bond_angstrom": 2.271, "share_of_its_oxygens_on_Si": 0.48, "share_of_its_oxygens_on_Hf": 0.6}, "Li": {"effective_coordination_number": 3.38, "oxygen_bond_angstrom": 1.997, "share_of_its_oxygens_on_Si": 0.71, "share_of_its_oxygens_on_Hf": 0.29}}, "Si_O_Si_bridges": 39, "oxygens_on_one_Si": 18, "O_O_bonds": 0}, "structure_from_the_learned_potentials": {"cell_angstrom": [10.5, 10.5, 29.0], "elements": "O O Si O O O O Si O O O Si O O O Si O Si Si O O O O O O O Si O Si Si O O O Si O O Si O Si O Si O O O O Si O O Si O Si O O O O Si O O Si O O Si Si O O Si Si O Si Si O O O O Hf O O O O O O O O O Hf Hf O Hf Hf O O Hf O Hf O O O Hf O Hf Hf O O O O O O Hf Hf O O O Hf Hf O O Hf O Hf O O Hf O O O Hf O O O O Hf Hf O Hf O O O Hf O O O O Hf Hf Li Li O O O O Gd O Gd Gd Gd O O O O Gd O Gd", "tags": "100010011000011001001011001001101010111110011001111100111000010011110011221211122212221211122112112121212221221112121211222212211112221121112121111111111111111111", "positions_angstrom": [[6.432, 9.018, 9.996], [10.329, 9.98, 5.545], [3.38, 1.358, 6.248], [6.757, 5.049, 8.442], [0.67, 9.565, 10.088], [6.169, 8.656, 5.745], [4.841, 9.188, 7.927], [4.684, 6.876, 16.897], [4.856, 7.483, 12.444], [3.032, 5.545, 5.32], [8.821, 7.913, 5.621], [7.364, 7.682, 6.288], [7.902, 3.769, 6.473], [8.759, 7.708, 10.246], [3.088, 1.941, 10.528], [0.332, 0.782, 6.364], [10.494, 8.426, 7.653], [4.165, 2.053, 9.282], [10.331, 9.633, 8.743], [9.469, 2.91, 8.469], [8.342, 4.204, 12.646], [4.723, 3.605, 9.069], [5.294, 5.624, 10.614], [5.196, 0.808, 9.591], [10.488, 4.592, 6.765], [1.016, 7.548, 5.354], [9.935, 3.959, 9.684], [3.54, 8.05, 5.982], [9.413, 3.357, 6.909], [5.734, 6.114, 12.118], [2.599, 3.826, 12.284], [0.295, 0.471, 7.967], [10.4, 3.296, 11.088], [10.304, 8.426, 6.023], [5.978, 7.845, 16.627], [1.853, 0.997, 5.928], [3.559, 8.388, 11.928], [3.523, 9.361, 13.238], [2.629, 2.218, 12.15], [6.238, 2.312, 13.114], [9.645, 3.17, 12.546], [9.912, 2.078, 6.041], [6.963, 6.157, 5.985], [6.769, 3.412, 10.679], [0.829, 4.688, 9.239], [3.625, 4.202, 6.086], [1.872, 6.428, 7.486], [2.195, 7.524, 11.901], [7.8, 8.588, 9.268], [3.892, 9.136, 10.507], [5.938, 4.444, 9.717], [0.548, 9.024, 14.286], [3.558, 1.579, 7.855], [3.666, 2.724, 5.397], [5.425, 5.066, 13.261], [5.048, 9.681, 9.474], [3.505, 1.779, 13.467], [4.324, 0.111, 5.781], [2.386, 6.914, 6.002], [5.187, 4.408, 6.454], [7.48, 7.823, 7.888], [8.694, 6.339, 11.159], [4.714, 9.126, 6.326], [2.556, 3.998, 7.31], [10.012, 6.538, 12.081], [0.819, 1.712, 17.699], [7.283, 3.01, 12.174], [1.402, 1.13, 12.314], [6.7, 4.818, 6.831], [1.29, 4.928, 7.721], [0.161, 3.593, 13.695], [8.733, 9.872, 8.992], [6.405, 5.732, 23.616], [1.155, 8.486, 21.855], [3.176, 4.24, 17.859], [1.147, 5.759, 21.664], [4.935, 5.323, 17.358], [5.17, 10.45, 15.209], [6.043, 2.675, 16.129], [4.659, 8.488, 21.843], [4.658, 0.513, 21.658], [6.406, 0.482, 23.611], [8.024, 4.72, 17.72], [2.903, 5.734, 23.61], [9.908, 9.606, 22.153], [8.153, 1.769, 23.248], [3.217, 9.755, 19.978], [8.154, 7.018, 23.245], [9.434, 8.368, 18.325], [1.599, 5.717, 17.542], [7.754, 9.819, 17.844], [4.655, 1.771, 23.242], [4.654, 3.237, 21.853], [2.737, 9.429, 18.108], [2.757, 4.622, 19.857], [9.905, 8.171, 23.68], [4.111, 7.701, 18.22], [6.049, 8.702, 18.571], [6.403, 8.174, 23.667], [6.368, 3.679, 17.976], [4.655, 7.023, 23.237], [9.57, 8.003, 16.242], [6.403, 2.923, 23.677], [6.43, 10.025, 20.046], [1.151, 3.234, 21.852], [9.902, 5.729, 23.616], [8.161, 8.483, 21.855], [1.12, 7.804, 15.82], [9.9, 4.353, 22.145], [9.902, 2.921, 23.673], [1.139, 6.091, 14.752], [9.805, 4.303, 20.023], [8.208, 5.556, 19.524], [2.902, 4.354, 22.145], [4.934, 10.307, 17.811], [2.908, 8.173, 23.666], [4.982, 8.594, 14.614], [9.908, 0.481, 23.624], [8.333, 0.623, 19.474], [9.998, 6.735, 19.273], [2.902, 2.922, 23.672], [2.908, 9.606, 22.141], [8.161, 0.507, 21.667], [4.656, 5.758, 21.66], [9.582, 9.595, 19.887], [1.153, 1.77, 23.244], [2.909, 0.482, 23.609], [6.909, 1.772, 18.488], [4.458, 2.906, 18.481], [2.979, 3.78, 15.871], [6.438, 0.74, 16.495], [6.405, 4.355, 22.147], [8.151, 3.23, 21.853], [1.152, 7.02, 23.244], [2.118, 0.852, 18.175], [7.552, 7.422, 18.969], [8.152, 5.758, 21.663], [0.923, 5.294, 19.465], [3.886, 7.021, 15.507], [0.978, 8.516, 17.878], [1.15, 0.511, 21.663], [6.573, 4.398, 19.905], [6.412, 9.606, 22.142], [8.596, 9.067, 14.677], [1.455, 0.749, 10.397], [7.567, 0.691, 13.281], [8.877, 5.122, 10.076], [0.82, 1.684, 16.044], [2.597, 9.273, 15.993], [7.296, 6.488, 11.926], [0.1, 8.768, 12.011], [7.953, 0.319, 15.255], [2.08, 0.34, 14.479], [0.859, 4.086, 15.799], [4.558, 1.057, 19.604], [8.608, 1.911, 12.273], [1.162, 3.319, 18.017], [6.857, 8.306, 14.216], [8.86, 9.579, 12.834], [4.738, 3.362, 14.379], [9.892, 1.363, 18.409], [1.406, 5.537, 12.668]]}, "structure_after_r2SCAN": {"cell_angstrom": [10.5, 10.5, 29.0], "elements": "O O Si O O O O Si O O O Si O O O Si O Si Si O O O O O O O Si O Si Si O O O Si O O Si O Si O Si O O O O Si O O Si O Si O O O O Si O O Si O O Si Si O O Si Si O Si Si O O O O Hf O O O O O O O O O Hf Hf O Hf Hf O O Hf O Hf O O O Hf O Hf Hf O O O O O O Hf Hf O O O Hf Hf O O Hf O Hf O O Hf O O O Hf O O O O Hf Hf O Hf O O O Hf O O O O Hf Hf Li Li O O O O Gd O Gd Gd Gd O O O O Gd O Gd", "tags": "100010011000011001001011001001101010111110011001111100111000010011110011221211122212221211122112112121212221221112121211222212211112221121112121111111111111111111", "positions_angstrom": [[6.473, 9.012, 10.0], [10.329, 9.98, 5.545], [3.38, 1.358, 6.248], [6.757, 5.049, 8.442], [0.722, 9.572, 10.045], [6.169, 8.656, 5.745], [4.841, 9.188, 7.927], [4.773, 6.52, 16.699], [5.01, 7.348, 12.419], [3.032, 5.545, 5.32], [8.821, 7.913, 5.621], [7.364, 7.682, 6.288], [7.902, 3.769, 6.473], [8.788, 7.644, 10.168], [3.073, 1.864, 10.456], [0.332, 0.782, 6.364], [10.494, 8.426, 7.653], [4.187, 2.032, 9.267], [10.331, 9.633, 8.743], [9.469, 2.91, 8.469], [8.406, 3.92, 12.57], [4.723, 3.605, 9.069], [5.457, 5.498, 10.684], [5.222, 0.786, 9.572], [10.488, 4.592, 6.765], [1.016, 7.548, 5.354], [9.971, 3.926, 9.674], [3.54, 8.05, 5.982], [9.413, 3.357, 6.909], [5.92, 5.984, 12.177], [2.829, 3.598, 12.358], [0.295, 0.471, 7.967], [10.522, 3.217, 11.021], [10.304, 8.426, 6.023], [6.062, 7.493, 16.403], [1.853, 0.997, 5.928], [3.694, 8.194, 11.864], [3.556, 9.133, 13.173], [2.742, 2.001, 12.114], [6.335, 2.018, 12.883], [9.737, 2.93, 12.451], [9.912, 2.078, 6.041], [6.963, 6.157, 5.985], [6.88, 3.231, 10.516], [0.852, 4.689, 9.238], [3.625, 4.202, 6.086], [1.872, 6.428, 7.486], [2.38, 7.267, 11.753], [7.827, 8.572, 9.266], [3.969, 9.032, 10.486], [6.011, 4.352, 9.706], [0.775, 8.882, 14.238], [3.558, 1.579, 7.855], [3.666, 2.724, 5.397], [5.627, 4.932, 13.312], [5.085, 9.657, 9.474], [3.696, 1.448, 13.306], [4.324, 0.111, 5.781], [2.386, 6.914, 6.002], [5.187, 4.408, 6.454], [7.48, 7.823, 7.888], [8.805, 6.318, 11.116], [4.714, 9.126, 6.326], [2.556, 3.998, 7.31], [10.166, 6.466, 11.96], [0.964, 1.406, 17.564], [7.398, 2.738, 11.988], [1.457, 0.988, 12.276], [6.7, 4.818, 6.831], [1.29, 4.928, 7.721], [0.247, 3.333, 13.6], [8.74, 9.872, 8.994], [6.63, 5.35, 23.369], [1.38, 8.104, 21.608], [3.372, 3.863, 17.655], [1.372, 5.376, 21.417], [5.094, 4.964, 17.104], [5.277, 10.271, 15.043], [6.267, 2.372, 15.934], [4.884, 8.105, 21.596], [4.883, 0.13, 21.412], [6.63, 0.099, 23.364], [8.258, 4.34, 17.493], [3.128, 5.351, 23.363], [10.133, 9.223, 21.906], [8.378, 1.386, 23.001], [3.402, 9.417, 19.776], [8.379, 6.635, 22.998], [9.63, 7.987, 18.083], [1.866, 5.372, 17.371], [7.932, 9.44, 17.593], [4.88, 1.388, 22.995], [4.879, 2.854, 21.606], [2.948, 9.1, 17.932], [2.989, 4.23, 19.648], [10.13, 7.788, 23.433], [4.277, 7.339, 18.06], [6.255, 8.31, 18.34], [6.628, 7.791, 23.42], [6.58, 3.346, 17.759], [4.88, 6.64, 22.99], [9.769, 7.674, 16.025], [6.628, 2.54, 23.43], [6.656, 9.622, 19.811], [1.376, 2.851, 21.605], [10.127, 5.346, 23.369], [8.386, 8.1, 21.608], [1.356, 7.55, 15.628], [10.125, 3.97, 21.898], [10.127, 2.538, 23.426], [1.242, 5.846, 14.582], [10.021, 3.957, 19.805], [8.448, 5.187, 19.289], [3.126, 3.972, 21.898], [5.136, 9.919, 17.616], [3.133, 7.79, 23.42], [5.019, 8.396, 14.553], [10.133, 0.098, 23.378], [8.506, 0.215, 19.266], [10.224, 6.341, 18.964], [3.127, 2.54, 23.426], [3.133, 9.223, 21.895], [8.386, 0.124, 21.42], [4.881, 5.375, 21.413], [9.767, 9.204, 19.638], [1.378, 1.387, 22.998], [3.134, 0.099, 23.362], [7.095, 1.417, 18.29], [4.692, 2.573, 18.234], [3.075, 3.348, 15.708], [6.612, 0.442, 16.315], [6.63, 3.972, 21.9], [8.376, 2.847, 21.606], [1.377, 6.637, 22.997], [2.291, 0.513, 17.906], [7.769, 7.034, 18.693], [8.377, 5.375, 21.417], [1.16, 4.919, 19.274], [3.909, 6.703, 15.35], [1.187, 8.199, 17.629], [1.375, 0.128, 21.417], [6.8, 4.055, 19.671], [6.636, 9.223, 21.895], [8.703, 8.794, 14.576], [1.322, 0.839, 10.337], [7.723, 0.369, 13.072], [8.903, 5.06, 10.073], [0.863, 1.434, 15.92], [2.915, 8.969, 15.832], [7.471, 6.385, 11.985], [0.39, 8.683, 11.999], [8.12, 0.081, 15.08], [2.261, 0.193, 14.515], [0.938, 3.832, 15.698], [4.812, 0.731, 19.387], [8.746, 1.662, 12.025], [1.34, 2.995, 17.909], [6.916, 8.191, 14.143], [9.004, 9.285, 12.744], [4.883, 3.097, 14.24], [10.064, 1.025, 18.288], [1.525, 5.299, 12.509]]}, "run_times": ["melt and quench of 2 cells with the learned potential PET-MAD, 64 runs (162 atoms): 2,185 to 7,418 s each on 4 vCPUs (AMD EPYC, Intel Xeon).", "r²SCAN relaxation in VASP, 126 runs (162 atoms): 1,263 to 5,955 s each on 16 vCPUs (AMD EPYC, Intel Xeon).", "HSE06 single point in VASP, 4 runs (162 atoms): 1,555 to 2,656 s each on 16 vCPUs (AMD EPYC)."]}